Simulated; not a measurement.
{"formula": "Y8Te3Se3S", "space_group": "R-3m", "property": "band gap", "method": {"name": "HSE06, without phonons or spin–orbit coupling, but for the values that name the coupling", "program": "dft", "known_error": "In our tests HSE06 closed several narrow gaps, of up to 0.3 eV, and an optical one of 0.75 eV. A zero can also be false where the real crystal has a lower symmetry."}, "notes": ["The calculation keeps the crystal's symmetry, so it could miss a gap that needs orbitals or charges to order, or atoms to pair."], "values": {"band_gap_eV": 0.0, "band_gap_with_spin_orbit_eV": 0.0}, "structure": {"cell": {"a": 8.243, "c": 20.659}, "sites": [["Y", "6c", 0, 0, 0.2621], ["Y", "18h", 0.1606, 0.8394, 0.0714], ["Te", "9d", 0.5, 0, 0.5], ["Se", "9e", 0.5, 0, 0], ["S", "3a", 0, 0, 0]], "relaxed_in": "r²SCAN+rVV10", "starting_structure": "a calculated one from the Alexandria database"}, "ground_state": {"method": "r²SCAN+rVV10", "program": "dft", "energy_above_hull_meV_per_atom": 86, "band_gap_eV": 0.0, "band_gap_with_spin_orbit_eV": 0.0, "magnetic_order": "none"}, "notes_on_the_results": {"notes": ["When HSE06 is made self-consistent with spin–orbit coupling, there is still no gap."]}, "run_times": {"this_property": ["HSE06 single point with band energies (15 atoms, 50 k-points, bands at 6 k-points): 2.2 min on 16 vCPUs (Intel Xeon).", "r²SCAN+SOC single point with band energies (15 atoms, 4×4×4 k-mesh, with a search for the band edges over many further k-points): 50 s on 16 vCPUs (Intel Xeon).", "HSE06+SOC single point with band energies (15 atoms, 50 k-points, bands at 2 k-points): 14 min on 16 vCPUs (Intel Xeon).", "r²SCAN single point, 2 runs (15 atoms): 14 s (3×3×3 k-mesh) and 58 s (6×6×6 k-mesh) on 4 vCPUs (Intel Xeon).", "r²SCAN single point with band energies (15 atoms, 5×5×5 k-mesh, bands at 65 k-points): 9 s on 16 vCPUs (AMD EPYC).", "Together these used 4.8 vCPU-hours."]}}